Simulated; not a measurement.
{"formula": "TlInO3", "space_group": "R-3", "property": "spin–orbit splittings at the band edges", "method": {"name": "r²SCAN with spin–orbit coupling", "program": "dft", "known_error": "In our tests on 11 semiconductors with no atom heavier than tellurium, r²SCAN's split-off energies were typically 5% under the measured ones (in Carrier and Wei, arXiv:cond-mat/0403409), while its gaps are usually too narrow, and its spin splittings have had only one test against measurement (Sakano et al., arXiv:1205.3005)."}, "notes": ["The bands, and so the gap, were made self-consistent with spin–orbit coupling, with no atom moved.", "The crystal has an inversion, which with time reversal keeps every level twofold, so no band's spins are split.", "The remaining notes are on the crystal's structure and ground state.", "The gap of an oxide of Zn, Cd, In or tetravalent Sn in r²SCAN is often half the real one."], "values": {"r²SCAN_gap_without_the_coupling_eV": 0.4, "r²SCAN_gap_with_the_coupling_eV": 0.37, "valence_top_at": "Γ", "conduction_bottom_at": "Γ", "valence_spin_splitting_meV": 0, "valence_spin_splitting_coefficient_α_eV_Å": 0, "conduction_spin_splitting_meV": 0, "conduction_spin_splitting_coefficient_α_eV_Å": 0}, "structure": {"cell": {"a": 5.637, "c": 14.768}, "sites": [["Tl", "6c", 0, 0, 0.1352], ["In", "6c", 0, 0, 0.3538], ["O", "18f", 0.0132, 0.3013, 0.2523]], "relaxed_in": "r²SCAN", "starting_structure": "a calculated one from the Open Quantum Materials Database"}, "ground_state": {"method": "r²SCAN", "program": "dft", "energy_above_hull_meV_per_atom": 25, "magnetic_order": "none"}, "notes_on_the_results": {"notes": ["Without the coupling, neither edge is a threefold level that lies clear of the other bands, so no split-off energy is given."]}, "run_times": {"this_property": ["r²SCAN+SOC single point with band energies (10 atoms, 5×5×5 k-mesh, with a search for the band edges over many further k-points): 8 s on 16 vCPUs (Intel Xeon)."]}}